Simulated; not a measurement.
{"formula": "C24H28B2N4Ni", "space_group": "P-1", "property": "spin–orbit splittings at the band edges", "method": {"name": "r²SCAN with spin–orbit coupling", "program": "dft", "known_error": "In our tests on 11 semiconductors with no atom heavier than tellurium, r²SCAN's split-off energies were typically 5% under the measured ones (in Carrier and Wei, arXiv:cond-mat/0403409), while its gaps are usually too narrow, and its spin splittings have had only one test against measurement (Sakano et al., arXiv:1205.3005)."}, "notes": ["The bands, and so the gap, were made self-consistent with spin–orbit coupling, with no atom moved.", "The crystal has an inversion, which with time reversal keeps every level twofold, so no band's spins are split.", "Coordinates of k are in the reciprocal axes of the conventional cell.", "The remaining notes are on the crystal's structure and ground state.", "In a crystal of molecules, the gap in r²SCAN+rVV10 was typically 35 to 45% narrower than by G₀W₀ in our tests."], "values": {"r²SCAN_gap_without_the_coupling_eV": 2.29, "r²SCAN_gap_with_the_coupling_eV": 2.28, "valence_top_at": "Γ", "conduction_bottom_at": "zone-boundary point k = (0.5, 0, −0.5)", "valence_spin_splitting_meV": 0, "valence_spin_splitting_coefficient_α_eV_Å": 0, "conduction_spin_splitting_meV": 0, "conduction_spin_splitting_coefficient_α_eV_Å": 0}, "structure": {"cell": {"a": 7.461, "b": 8.663, "c": 9.251, "alpha": 115.77, "beta": 96.73, "gamma": 94.29}, "sites": [["N", "2i", 0.104, 0.1269, 0.2212], ["N", "2i", 0.2056, 0.8828, 0.9624], ["H", "2i", 0.0821, 0.3981, 0.9324], ["H", "2i", 0.0672, 0.3599, 0.2179], ["H", "2i", 0.1343, 0.2109, 0.9499], ["H", "2i", 0.1465, 0.2248, 0.7674], ["H", "2i", 0.1604, 0.7654, 0.4183], ["H", "2i", 0.2131, 0.5395, 0.5055], ["H", "2i", 0.2332, 0.6064, 0.2491], ["H", "2i", 0.2451, 0.9437, 0.7746], ["H", "2i", 0.2855, 0.0664, 0.5362], ["H", "2i", 0.3215, 0.388, 0.6704], ["H", "2i", 0.3802, 0.7997, 0.3756], ["H", "2i", 0.3921, 0.3756, 0.1319], ["H", "2i", 0.4463, 0.6463, 0.0944], ["H", "2i", 0.5075, 0.7804, 0.7049], ["Ni", "1a", 0, 0, 0], ["B", "2i", 0.1474, 0.8292, 0.2055], ["C", "2i", 0.0672, 0.2564, 0.8663], ["C", "2i", 0.12, 0.3008, 0.2929], ["C", "2i", 0.1627, 0.0387, 0.3041], ["C", "2i", 0.1999, 0.3998, 0.4535], ["C", "2i", 0.2398, 0.1354, 0.4683], ["C", "2i", 0.2376, 0.7467, 0.3192], ["C", "2i", 0.2567, 0.8039, 0.0562], ["C", "2i", 0.2601, 0.3147, 0.5433], ["C", "2i", 0.2944, 0.8748, 0.8414], ["C", "2i", 0.4039, 0.71, 0.0206], ["C", "2i", 0.4399, 0.7837, 0.8034], ["C", "2i", 0.4947, 0.6982, 0.8946]], "relaxed_in": "r²SCAN+rVV10", "starting_structure": "a measured one from the Crystallography Open Database"}, "ground_state": {"method": "r²SCAN+rVV10", "program": "dft", "energy_above_hull_meV_per_atom": 212, "magnetic_order": "none"}, "notes_on_the_results": {"notes": ["Without the coupling, neither edge is a threefold level that lies clear of the other bands, so no split-off energy is given.", "The remaining notes are on the crystal's structure and ground state.", "Its volume ends 7% smaller than in the measured structure from which it began. The calculation leaves out thermal and zero-point expansion."]}, "run_times": {"this_property": ["r²SCAN single point, 2 runs (59 atoms): 10 s (3×3×3 k-mesh) and 21 s (96 k-points) on 16 vCPUs (AMD EPYC).", "r²SCAN single point with band energies, 3 runs (59 atoms, 3×3×3 k-mesh): from 12 s (bands at 30 k-points) to 21 s (bands at 107 k-points) on 16 vCPUs, summing to 47 s.", "r²SCAN+SOC single point with band energies (59 atoms, 3×3×3 k-mesh, with a search for the band edges over many further k-points): 25 s on 16 vCPUs (AMD EPYC).", "Together these used 27 vCPU-minutes."]}}